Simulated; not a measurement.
{"formula": "Ca2NiAsO6", "space_group": "P2_1/m", "property": "effective masses", "method": {"name": "r²SCAN+U without spin–orbit coupling or phonons, as the bare bands' conductivity masses, averaged over each edge's carriers at 300 K", "program": "The DFT code and BoltzTraP2 26.3.1"}, "notes": ["A carrier's mass is the harmonic mean over directions.", "The distance to the next band is the least at one k-point, among the states within 0.1 eV of the edge.", "The moments are held in their order, which a real crystal may have lost at 300 K. Another order, even of nearly the same energy, can halve or double a heavy mass.", "Values are capped at 50 mₑ. A heavier mass is only rough, and the interpolation's noise can make it far too light.", "These masses can depend strongly on the U, and with the same U two codes differed by a quarter in one of our tests. Real carriers in such a crystal may hop as small polarons, which are left out.", "The remaining notes are on the crystal's structure and ground state.", "In our tests on oxides, the gap in r²SCAN with a U missed measured ones by 0.5 eV on average, and was about as often too wide as too narrow.", "r²SCAN+U can choose the wrong magnetic order, or give one to a crystal that really has none."], "caution": "Some of these results are doubtful; see the notes after them.", "values": {"electron_mass_mₑ": 3.8, "electron_masses_by_direction_mₑ": {"along b": 2.0, "along [10−1]": 3.7, "along [101]": "over 50"}, "electron_density_of_states_mass_mₑ": 5.4, "effective_density_of_conduction_states_at_300_K_per_cm3": 3.2e+20, "distance_to_the_next_conduction_band_of_its_spin_eV": 1.01, "hole_mass_mₑ": 5.6, "hole_masses_by_direction_mₑ": {"at 5° from the normal to the ab plane": 4.8, "along b": 5.9, "at 5° from a": 6.4}, "hole_density_of_states_mass_mₑ": 9.1, "effective_density_of_valence_states_at_300_K_per_cm3": 6.8e+20, "distance_to_the_next_valence_band_of_its_spin_eV": 0.0}, "structure": {"cell": {"a": 5.29, "b": 7.393, "c": 5.397, "beta": 87.91}, "sites": [["Ca", "2e", 0.0108, 0.25, 0.5564], ["Ca", "2e", 0.4919, 0.25, 0.0428], ["Ni", "2a", 0, 0, 0], ["As", "2d", 0.5, 0, 0.5], ["O", "2e", 0.5824, 0.25, 0.4826], ["O", "2e", 0.9258, 0.25, 0.9848], ["O", "4f", 0.2303, 0.0366, 0.3122], ["O", "4f", 0.3052, 0.0393, 0.7842]], "relaxed_in": "r²SCAN+U (U = 2.4 eV on Ni)", "starting_structure": "a calculated one from the Open Quantum Materials Database"}, "ground_state": {"method": "r²SCAN+U", "program": "dft", "energy_above_hull_meV_per_atom": 134, "magnetic_order": "antiferromagnetic"}, "notes_on_the_results": {"notes": ["Electrons: 1.96 mₑ along b, 3.74 along [10−1] and 51 along [101], with a harmonic mean of 3.77. Their density-of-states mass, with all bands and valleys, is 5.40 mₑ. At the edge's own wavevector, the next band of its spin lies 1.28 eV higher. Among the states within 0.1 eV of the edge, that vertical distance falls to about 1.01 eV.", "The gap of these bands, 0.28 eV, is well under HSE06's, 1.13, but HSE06 can overstate the gaps of such compounds, so either may be the nearer.", "The real crystal may be a metal, without these band edges.", "The magnetic cell is twice as large as the crystal's primitive cell. That folds the bands, so the next band can be the same one, brought from another wavevector."], "on_the_method": {"known_error": "We have no test on magnets or on bands as narrow as its electrons' and holes', whose masses depend strongly on the functional and the U, and whose real carriers often hop as small polarons."}}, "run_times": {"this_property": ["r²SCAN+U single point with band energies, 8 runs (40 atoms, 96 k-points, spin-polarised): from 35 s (bands at 1 k-point) to 3.4 min (bands at 280 k-points) on 16 vCPUs, summing to 18 min.", "BoltzTraP2, band interpolation and Boltzmann transport (40 atoms, 26 bands, 555 irreducible k-points): 9 s on 4 vCPUs (Intel Xeon).", "Together these used 4.9 vCPU-hours."]}}